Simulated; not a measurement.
{"formula": "YRhInGa4", "space_group": "P4/mmm", "property": "relaxed structure and formation energy", "method": {"name": "r²SCAN", "program": "dft", "known_error": "On alloys and other crystals with few anions or none in our tests, it missed measured formation enthalpies by 0.05 eV per atom and volumes by 1.5% on average. Its competing phases and elements may have used any of our builds. Put on one zero, their energies agreed within 0.13 meV per atom in nine of ten, but about one magnetic run in fifty ended in another state."}, "notes": ["A learned potential took the relaxation's first steps, and DFT finished it. No distortion of lower symmetry was looked for, except any that an order of spins or orbitals brings, so the crystal may be unstable against one.", "The hull is built from a list of measured and predicted phases of these elements, in the same method. Most of those were relaxed by a learned potential and then loosely by DFT, which in a few left the potential's cell as it was.", "In our tests the cohesive energies of 22 transition metals missed by 0.4 eV per atom on average, and a compound carries its elements' errors in proportion.", "The states at the Fermi level are averaged over about 0.1 eV.", "The formation energy is relative to hcp Y (ferromagnetic in r²SCAN, unlike the real metal; the moments lower that metal by about 40 meV per Y atom), fcc Rh, tetragonal In and α-Ga.", "Our list of phases has no other structure of this formula, so none was compared."], "structure": {"cell": {"a": 4.398, "c": 6.83}, "sites": [["Y", "1a", 0, 0, 0], ["Rh", "1b", 0, 0, 0.5], ["In", "1c", 0.5, 0.5, 0], ["Ga", "4i", 0, 0.5, 0.3089]], "relaxed_in": "r²SCAN", "before_relaxation": {"source": "a calculated one from the Open Quantum Materials Database", "space_group": "P4/mmm", "cell": {"a": 4.422, "c": 6.893}, "sites": [["Y", "1a", 0, 0, 0], ["Rh", "1b", 0, 0, 0.5], ["In", "1c", 0.5, 0.5, 0], ["Ga", "4i", 0, 0.5, 0.3074]]}}, "values": {"formation_energy_eV_per_atom": -0.601, "energy_above_hull_meV_per_atom": 27, "cohesive_energy_eV_per_atom": 3.93, "band_gap_eV": 0.0, "states_at_fermi_level_per_eV_per_atom": 0.25, "unenhanced_sommerfeld_coefficient_mJ_per_K2_per_mol_of_atoms": 0.59, "density_g_per_cm3": 7.36, "volume_Å3_per_atom": 18.88, "magnetic_order": "none", "dimensions_of_bonding": 3, "is_polar": false, "nearest_neighbours_Å": {"Rh–Ga": 2.56, "In–Ga": 3.05, "Y–Ga": 3.05}, "neighbours": {"Y": "8 Ga at 3.05 Å, 4 In at 3.11 Å and 2 Rh at 3.42 Å", "Rh": "8 Ga at 2.56 Å and 2 Y at 3.42 Å", "In": "8 Ga at 3.05 Å and 4 Y at 3.11 Å [cuboctahedron]", "Ga": "2 Rh at 2.56 Å, 5 Ga (1 at 2.61 and 4 at 3.11 Å), 2 Y at 3.05 Å and 2 In at 3.05 Å"}, "lowest_mixture_of_other_formulas": [{"formula": "Y4Rh3Ga16", "space_group": "P4/mmm", "share_of_atoms": 0.469, "formation_energy_eV_per_atom": -0.686, "structure_is_by_analogy": true}, {"formula": "Y2Rh3Ga9", "space_group": "Cmcm", "share_of_atoms": 0.381, "formation_energy_eV_per_atom": -0.766, "structure_is_from": "the Materials Project"}, {"formula": "In", "share_of_atoms": 0.122}, {"formula": "YIn3", "space_group": "Pm-3m", "share_of_atoms": 0.027, "formation_energy_eV_per_atom": -0.528, "structure_is_from": "the Materials Project"}], "energy_above_that_mixture_meV_per_atom": 27}, "notes_on_the_results": {"notes": ["No lower state came from starting with parallel or opposed spins."]}, "run_times": {"relaxation_and_ground_state": ["The learned potential PET-MAD, first guess at the structure, which DFT may not use (7 atoms): 16 s on 4 vCPUs (AMD EPYC).", "r²SCAN single point, 9 runs: from 7 s (7 atoms, 256 k-points, light settings) to 27 s (14 atoms, 128 k-points, spin-polarised, light settings) on 4 vCPUs (AMD EPYC), summing to 2.4 min.", "r²SCAN relaxation (7 atoms, 294 k-points, 5 steps): 16 s on 4 vCPUs (AMD EPYC).", "r²SCAN relaxation (7 atoms, 640 k-points, 4 steps): 9 s on 16 vCPUs (AMD EPYC).", "r²SCAN single point with band energies (7 atoms, 384 k-points, bands at 160 k-points): 13 s on 4 vCPUs (AMD EPYC).", "Together these used 15 vCPU-minutes."]}}